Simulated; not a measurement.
{"material": "amorphous SiO₂/largely crystalline HfO₂ with an oxide layer of 50% B and 50% Ca, at 10.9×10¹⁴ cations/cm²", "family": "thinner and thicker dipole layers between amorphous silica and largely crystalline hafnia", "design": {"dopant": "B", "codopant": "Ca", "share": 50, "cations": 12}, "added_cations_1e14_per_cm2": {"B": 5.44, "Ca": 5.44}, "method": "Learned potentials made this structure. NEP89 quenched the two films, and PET-MAD relaxed them, and then, with every mass set to 25 u, melted the middle of the stack at 5000 K, held it at 3200 K for 4.5 ps, cooled it to 1400 K in 9 ps and then to 100 K, and relaxed it. r²SCAN at 500 eV (PAW, Γ point, dipole correction) then relaxed it for up to 12 steps, towards 0.12 eV/Å. Atoms tagged 0 stayed where the potentials put them, and those tagged 2 moved as one body. The undoped stacks' and crystalline oxides' values were calculated beforehand in the DFT code, with the same PAW files. A threshold shift is the vacuum step of a blank, which is the same stack with a layer of HfO₂, less this stack's. The blank's layer has as many cations as this one. What HSE06 adds to the blank is taken from a blank with eight. No cell was tested for whether bonds still join the silica to the hafnia.", "check_against_measurements": "At this dose the method failed its check. With La, Al and Y, mean shifts from the blank were 0.37 V off, where predicting no shift gives 0.29, though the three came out in the measured order. From the stack with no layer, which wasn't the check's zero, they were 0.20 V off. The measured values were interpolated or scaled from other doses, and the other elements and quantities are unchecked at this one. No measured shift was compared for B. No measured shift was compared for Ca.", "limits": "There is no silicon channel, gate metal or fixed charge, and the layer was put at the interface by hand. The potentials have no explicit long-range electrostatics. PET-MAD's energies favour large dipoles more than r²SCAN's do, so it probably exaggerates differences between layers. The slab's free faces can set its gap. The melt's height is fixed by an assumed volume for each oxide, which the added thickness mostly repeats.", "note": "This is one small glass. Its step scatters from glass to glass by 0.6 to 1.2 V, depending on the layer, so only the mean of many is a prediction. A state's shares are as the DFT code divides it among the atoms, and another division would give other shares.", "zero_of_the_shifts": "The blank only adds HfO₂ to HfO₂, which should shift nothing, yet its vacuum step lies 0.41 ± 0.05 V from that of the stack with no layer, for an unknown cause. So the zero of these shifts is unsure by about that much, and those from the blank were mostly more negative than the measured ones.", "threshold_shift_of_all_cells_V": {"mean": -0.853, "standard_error": 0.074, "cells": 128, "mean_from_the_stack_with_no_layer": -0.443}, "r2SCAN": {"vacuum_step_hafnia_less_silica_eV": 0.024, "slab_gap_eV": 3.809, "highest_filled_state_shares": {"O": 0.93, "Si": 0.0, "Hf": 0.02, "B": 0.02, "Ca": 0.02}, "lowest_empty_state_shares": {"O": 0.58, "Si": 0.16, "Hf": 0.22, "B": 0.01, "Ca": 0.02}, "threshold_shift_V": -0.585, "largest_force_left_eV_per_angstrom": 0.108, "dopants": {"B": {"effective_coordination_number": 2.94, "oxygen_bond_angstrom": 1.369, "share_of_its_oxygens_on_Si": 0.24, "share_of_its_oxygens_on_Hf": 0.53}, "Ca": {"effective_coordination_number": 5.39, "oxygen_bond_angstrom": 2.403, "share_of_its_oxygens_on_Si": 0.42, "share_of_its_oxygens_on_Hf": 0.74}}, "Si_O_Si_bridges": 41, "oxygens_on_one_Si": 14, "O_O_bonds": 0}, "structure_from_the_learned_potentials": {"cell_angstrom": [10.5, 10.5, 30.0], "elements": "O O Si Si Si O O O Si O O Si O O Si O Si O Si Si O O O O O Si O Si O O O O Si O Si Si O O Si O O O O Si O O O O O O Si O O Si O O O O O O Si O Si O Si Si O O O Si Si O O O O O O O Hf O O Hf O Hf O Hf Hf O Hf O Hf Hf O O Hf O O O Hf O O O O O O Hf O O Hf O O Hf O O Hf O Hf O Hf O Hf Hf Hf O Hf O Hf O O O Hf O O O O O O O O O Hf O O Hf O O O B O B B Ca O Ca O O Ca B B O O O O O B O O O Ca Ca Ca", "tags": "111000111001100110111010000111100000001000100111101011110011111010111000221111211121221112211211222122211221112111112111122122111212121122111112111111111111111111111111111", "positions_angstrom": [[6.431, 0.82, 11.075], [9.909, 4.116, 10.324], [0.024, 5.542, 10.848], [5.177, 0.056, 6.994], [10.236, 8.836, 7.38], [8.065, 0.122, 8.693], [5.496, 4.325, 13.432], [4.723, 9.386, 10.79], [2.693, 2.503, 14.038], [1.141, 4.42, 7.773], [4.697, 5.555, 5.813], [5.569, 3.096, 14.49], [9.796, 1.309, 9.929], [2.021, 5.082, 5.409], [1.091, 3.98, 6.207], [2.506, 9.004, 13.114], [10.002, 0.269, 14.769], [6.965, 6.523, 6.957], [9.285, 10.31, 9.685], [4.851, 5.211, 9.574], [1.058, 6.11, 9.712], [5.476, 10.496, 8.557], [8.155, 7.025, 9.28], [4.266, 1.364, 6.595], [8.49, 2.088, 6.964], [3.159, 6.142, 5.939], [2.283, 10.496, 5.623], [5.228, 0.307, 10.115], [9.88, 2.251, 12.22], [1.485, 2.523, 10.3], [4.916, 6.821, 9.917], [9.384, 10.019, 6.584], [2.674, 8.983, 6.137], [4.204, 9.258, 6.714], [2.622, 1.268, 6.607], [8.585, 3.684, 6.62], [8.774, 4.814, 7.801], [2.877, 6.382, 7.526], [2.335, 1.206, 9.846], [6.706, 0.15, 6.388], [2.934, 7.616, 5.255], [1.292, 8.655, 6.969], [1.787, 0.087, 10.998], [8.154, 0.487, 7.115], [1.854, 2.555, 6.029], [8.937, 9.373, 10.961], [3.284, 4.782, 9.454], [7.893, 7.654, 13.884], [5.638, 4.513, 10.794], [9.471, 7.399, 7.187], [6.498, 4.516, 12.164], [7.084, 4.106, 6.03], [6.933, 8.078, 11.138], [10.399, 2.599, 10.74], [2.879, 1.039, 13.282], [4.943, 7.652, 12.603], [10.009, 3.853, 5.774], [5.543, 4.683, 8.177], [0.474, 0.055, 13.476], [9.566, 6.784, 11.312], [8.433, 7.789, 10.685], [7.272, 5.905, 12.443], [1.855, 10.407, 12.642], [2.164, 1.002, 8.167], [5.356, 7.889, 11.056], [2.068, 5.464, 8.59], [4.038, 2.733, 14.86], [3.927, 1.312, 10.166], [2.435, 3.58, 12.875], [8.352, 6.4, 7.819], [6.032, 5.204, 6.703], [10.206, 9.215, 8.96], [9.334, 3.206, 23.1], [1.828, 10.067, 22.481], [10.152, 1.692, 21.304], [2.88, 5.856, 12.303], [10.497, 8.366, 20.526], [0.689, 5.032, 12.279], [3.271, 8.467, 22.93], [2.268, 8.6, 17.133], [7.729, 4.027, 21.213], [7.832, 1.419, 12.513], [9.913, 8.551, 24.745], [5.873, 3.639, 22.002], [1.859, 1.472, 24.406], [3.04, 1.431, 22.743], [1.115, 2.125, 17.025], [5.046, 5.602, 21.852], [3.33, 1.089, 19.24], [4.088, 3.249, 22.896], [8.645, 1.288, 22.896], [0.474, 10.351, 20.765], [1.727, 6.662, 18.95], [6.769, 4.623, 23.641], [5.905, 0.008, 21.923], [4.577, 7.032, 19.32], [9.725, 6.901, 22.859], [7.171, 7.614, 24.671], [5.896, 6.487, 23.72], [0.156, 0.466, 16.25], [9.839, 10.042, 22.605], [1.464, 3.423, 22.607], [1.94, 8.519, 24.56], [6.558, 1.932, 22.812], [5.572, 3.438, 19.857], [0.585, 6.793, 24.32], [1.682, 6.683, 22.621], [2.137, 1.63, 20.901], [6.042, 7.207, 20.612], [2.395, 4.842, 20.845], [1.851, 4.898, 24.629], [3.821, 9.781, 16.556], [4.581, 1.064, 20.827], [9.05, 6.701, 17.486], [3.317, 7.253, 13.639], [7.364, 6.723, 19.206], [8.678, 5.111, 22.861], [6.693, 9.167, 20.516], [0.886, 3.306, 20.569], [5.287, 10.411, 15.458], [0.872, 6.613, 20.746], [2.982, 5.044, 22.921], [0.471, 3.255, 24.301], [7.955, 8.697, 17.96], [8.341, 8.41, 23.266], [9.855, 1.29, 24.588], [7.889, 10.256, 19.185], [10.21, 4.976, 21.035], [7.62, 1.094, 20.762], [7.338, 10.204, 23.264], [2.998, 8.228, 19.041], [9.875, 5.081, 24.641], [2.841, 0.998, 17.067], [5.355, 8.259, 22.483], [7.422, 6.792, 22.211], [2.852, 8.1, 21.051], [3.901, 6.634, 23.981], [4.266, 10.391, 23.168], [4.303, 7.839, 15.45], [7.216, 1.295, 18.171], [7.41, 2.864, 19.549], [4.412, 9.84, 18.43], [6.219, 1.777, 13.717], [0.647, 10.14, 24.194], [2.296, 2.877, 18.681], [10.044, 3.498, 16.511], [8.929, 1.46, 14.45], [9.493, 3.55, 17.756], [8.239, 3.973, 18.072], [4.019, 6.489, 15.928], [8.145, 7.331, 18.24], [5.205, 10.139, 13.297], [2.998, 5.953, 15.147], [9.855, 3.703, 14.156], [4.743, 5.833, 16.837], [7.514, 9.952, 13.371], [7.084, 1.119, 15.93], [2.062, 4.824, 12.486], [8.179, 8.963, 14.03], [7.579, 3.337, 12.119], [2.038, 10.104, 19.446], [10.26, 2.904, 18.725], [8.351, 5.392, 14.512], [1.454, 2.608, 15.066], [7.878, 6.29, 13.641], [9.184, 9.341, 14.946], [6.439, 3.309, 15.799], [9.824, 10.464, 19.079], [3.718, 4.945, 18.849], [10.438, 8.602, 17.431], [7.164, 5.352, 16.54]]}, "structure_after_r2SCAN": {"cell_angstrom": [10.5, 10.5, 30.0], "elements": "O O Si Si Si O O O Si O O Si O O Si O Si O Si Si O O O O O Si O Si O O O O Si O Si Si O O Si O O O O Si O O O O O O Si O O Si O O O O O O Si O Si O Si Si O O O Si Si O O O O O O O Hf O O Hf O Hf O Hf Hf O Hf O Hf Hf O O Hf O O O Hf O O O O O O Hf O O Hf O O Hf O O Hf O Hf O Hf O Hf Hf Hf O Hf O Hf O O O Hf O O O O O O O O O Hf O O Hf O O O B O B B Ca O Ca O O Ca B B O O O O O B O O O Ca Ca Ca", "tags": "111000111001100110111010000111100000001000100111101011110011111010111000221111211121221112211211222122211221112111112111122122111212121122111112111111111111111111111111111", "positions_angstrom": [[6.384, 0.706, 11.034], [9.9, 4.098, 10.325], [0.015, 5.526, 10.847], [5.177, 0.056, 6.994], [10.236, 8.836, 7.38], [8.065, 0.122, 8.693], [5.43, 4.179, 13.412], [4.662, 9.279, 10.711], [2.57, 2.443, 13.946], [1.141, 4.42, 7.773], [4.697, 5.555, 5.813], [5.454, 2.909, 14.423], [9.749, 1.303, 9.949], [2.021, 5.082, 5.409], [1.091, 3.98, 6.207], [2.48, 8.95, 13.068], [9.861, 0.074, 14.669], [6.965, 6.523, 6.957], [9.274, 10.3, 9.69], [4.823, 5.123, 9.579], [1.048, 6.105, 9.706], [5.476, 10.496, 8.557], [8.15, 7.018, 9.274], [4.266, 1.364, 6.595], [8.49, 2.088, 6.964], [3.159, 6.142, 5.939], [2.283, 10.496, 5.623], [5.168, 0.225, 10.104], [9.88, 2.22, 12.242], [1.456, 2.473, 10.308], [4.923, 6.718, 9.934], [9.384, 10.019, 6.584], [2.674, 8.983, 6.137], [4.204, 9.258, 6.714], [2.622, 1.268, 6.607], [8.585, 3.684, 6.62], [8.774, 4.814, 7.801], [2.877, 6.382, 7.526], [2.285, 1.149, 9.85], [6.706, 0.15, 6.388], [2.934, 7.616, 5.255], [1.292, 8.655, 6.969], [1.686, -0.013, 10.923], [8.154, 0.487, 7.115], [1.854, 2.555, 6.029], [8.907, 9.359, 10.96], [3.257, 4.724, 9.42], [7.762, 7.509, 13.767], [5.547, 4.324, 10.766], [9.471, 7.399, 7.187], [6.414, 4.356, 12.13], [7.084, 4.106, 6.03], [6.904, 8.048, 11.116], [10.377, 2.58, 10.767], [2.694, 0.995, 13.16], [4.9, 7.6, 12.587], [10.009, 3.853, 5.774], [5.543, 4.683, 8.177], [0.318, -0.155, 13.363], [9.542, 6.762, 11.309], [8.408, 7.766, 10.689], [7.162, 5.772, 12.335], [1.732, 10.304, 12.572], [2.164, 1.002, 8.167], [5.334, 7.814, 11.05], [2.068, 5.464, 8.59], [3.918, 2.576, 14.789], [3.869, 1.221, 10.202], [2.436, 3.549, 12.793], [8.352, 6.4, 7.819], [6.032, 5.204, 6.703], [10.206, 9.215, 8.96], [8.963, 2.716, 22.908], [1.457, 9.576, 22.289], [9.772, 1.216, 21.101], [2.879, 5.815, 12.156], [10.153, 7.885, 20.333], [0.681, 5.031, 12.274], [2.899, 7.977, 22.738], [2.011, 8.236, 16.905], [7.365, 3.544, 21.033], [7.756, 1.28, 12.473], [9.541, 8.06, 24.553], [5.505, 3.137, 21.824], [1.488, 0.981, 24.214], [2.668, 0.94, 22.551], [0.952, 1.909, 16.87], [4.685, 5.108, 21.658], [2.995, 0.641, 19.097], [3.717, 2.758, 22.704], [8.274, 0.797, 22.704], [0.107, 9.883, 20.576], [1.386, 6.243, 18.721], [6.398, 4.132, 23.449], [5.533, -0.472, 21.76], [4.237, 6.585, 19.134], [9.354, 6.41, 22.667], [6.8, 7.123, 24.479], [5.525, 5.996, 23.528], [0.026, 0.269, 16.121], [9.468, 9.551, 22.413], [1.092, 2.932, 22.415], [1.568, 8.028, 24.368], [6.195, 1.439, 22.646], [5.226, 2.962, 19.659], [0.214, 6.303, 24.128], [1.311, 6.192, 22.429], [1.753, 1.14, 20.709], [5.694, 6.744, 20.432], [2.03, 4.393, 20.654], [1.48, 4.407, 24.437], [3.582, 9.425, 16.423], [4.211, 0.634, 20.693], [8.821, 6.352, 17.418], [3.25, 7.15, 13.566], [6.994, 6.303, 18.974], [8.307, 4.62, 22.669], [6.316, 8.698, 20.332], [0.532, 2.841, 20.405], [5.002, 10.134, 15.292], [0.529, 6.139, 20.534], [2.611, 4.553, 22.729], [0.099, 2.765, 24.109], [7.531, 8.278, 17.715], [7.97, 7.919, 23.074], [9.483, 0.8, 24.396], [7.475, 9.805, 18.984], [9.858, 4.499, 20.825], [7.235, 0.632, 20.565], [6.967, 9.713, 23.072], [2.666, 7.779, 18.844], [9.504, 4.59, 24.449], [2.62, 0.655, 16.926], [4.984, 7.768, 22.291], [7.054, 6.308, 22.013], [2.493, 7.617, 20.852], [3.529, 6.143, 23.789], [3.895, 9.9, 22.976], [4.181, 7.462, 15.421], [6.89, 0.868, 17.961], [7.07, 2.405, 19.372], [4.117, 9.428, 18.306], [6.075, 1.613, 13.6], [0.275, 9.65, 24.002], [2.052, 2.495, 18.559], [9.832, 3.274, 16.414], [8.8, 1.274, 14.355], [9.241, 3.17, 17.633], [7.992, 3.562, 17.982], [3.793, 6.088, 15.779], [7.824, 6.957, 18.076], [4.983, 10.091, 13.153], [2.78, 5.699, 14.907], [9.7, 3.616, 14.153], [4.45, 5.336, 16.658], [7.314, 9.817, 13.356], [6.868, 0.749, 15.746], [2.059, 4.793, 12.428], [8.001, 8.812, 13.962], [7.514, 3.192, 12.094], [1.678, 9.642, 19.242], [10.011, 2.432, 18.533], [8.118, 5.245, 14.462], [1.318, 2.526, 14.952], [7.713, 6.149, 13.57], [9.021, 9.168, 14.866], [6.349, 3.006, 15.722], [9.413, 9.953, 18.917], [3.423, 4.483, 18.729], [10.167, 8.224, 17.359], [6.921, 5.034, 16.518]]}, "run_times": ["melt and quench of 2 cells with the learned potential PET-MAD, 64 runs (171 atoms): 2,069 to 6,524 s each on 4 vCPUs (AMD EPYC, Intel Xeon).", "r²SCAN relaxation, 128 runs (171 atoms): 123 to 849 s each on 16 vCPUs (AMD EPYC, Intel Xeon).", "HSE06 single point, 4 runs (171 atoms): 473 to 707 s each on 16 vCPUs (AMD EPYC)."]}